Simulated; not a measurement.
{"series": "On surfaces of HfF₄, AlCl₂(CH₃) hands one Cl to a metal atom, and leaves with one of the surface's halogen atoms", "what_changes": "the face or the site", "about": "These values are gathered from the members' own records, and the series may have further members that aren't given here. A pair of members is compared in the methods that have both. The methods disagree on it if two put it in opposite orders, each by more than any stated margin, and it's otherwise too close to tell if one is within that margin. Signs are counted likewise. A percentage is null where the mean size is within the margin. Agreement between methods doesn't show that they're right.", "quantities": [{"quantity": "the largest rise on the whole way from the reactants to the products, any desorption included, in eV", "methods_and_checks": ["A model of a step in thermal atomic layer etching. Materials and reagents are varied systematically, so this pair needn't be a known or workable etch. A star marks what is bound to the surface. Each gas is the one written molecule, though some would condense or form dimers, as those of Al and Ga do strongly. Plane-wave PAW DFT on slabs in the DFT code, with no zero-point terms. A learned potential proposed the structures, r²SCAN+rVV10 converged them, and any other method is a single point on those. This sort missed our check against the temperatures at which chlorosilanes begin to exchange Cl for F on fluoride powders, which tests only an order. Over 14 cases, the path's highest point over the free reagent in r²SCAN+rVV10 put 16 of 22 like pairs (73%) in the measured order, where the mark was 75% and chance gives 50%. No other reagent or sort of surface was tested. Si(CH₃)₄, which doesn't react, lay above SiCl₄ on 5 of the 5 fluorides that have both values, where the mark was 5 of 6. No single step's measured barrier was found. RPBE has no dispersion term, so can put a state that dispersion binds, as it does a large adsorbed molecule, far too high. The methods' agreement is therefore also counted without it. A search with twice the effort and another seed led DFT to a highest saddle or a product over 0.1 eV lower in 8 of 28 repeated cases (by up to 1.19 eV), and to another sort of outcome in 3. On bare oxides alone, it found a lower one in 4 of 7. "], "members": [{"member": "HfF₄(100)", "note": "F* + AlCl₂(CH₃) → Cl* + AlFCl(CH₃). Al goes to a terminal F of the same Hf atom. In r²SCAN+rVV10 this path's own products lie 1.5 eV above the saddle. Its own record lists a doubt.", "r²SCAN+rVV10": 2.05, "HSE06-D3(BJ)": 1.83, "rev-vdW-DF2": 1.53, "RPBE": 0.4, "ωB97M-V": 2.03}, {"member": "amorphous HfF₄", "note": "F* + AlCl₂(CH₃) → Cl* + AlFCl(CH₃). Al goes to a terminal F of the same Hf atom. The Al–F bond is already made at the path's start, and its forming may have a barrier. In r²SCAN+rVV10 this path's own products lie 1.8 eV above the saddle. Its path's highest saddle is another motion's. In r²SCAN+rVV10 it is the leaving molecule's desorption (with any later settling of the surface), after the exchange, from the most strongly bound state that a separate search found, into which no path was calculated. Along the path alone it's 1.82 eV. Its own record lists a doubt.", "r²SCAN+rVV10": 2.15, "HSE06-D3(BJ)": 1.97, "rev-vdW-DF2": 1.68, "RPBE": 0.84, "ωB97M-V": 2.14}], "agreement": {"margin": 0.03, "all methods but RPBE": {"on_each_member's_sign": {"agree": 2, "disagree": 0}, "on_each_pair's_order": {"agree": 1, "disagree": 0}}, "all methods": {"on_each_member's_sign": {"agree": 2, "disagree": 0}, "on_each_pair's_order": {"agree": 1, "disagree": 0}}, "HSE06-D3(BJ) against r²SCAN+rVV10": {"on_each_member's_sign": {"agree": 2, "disagree": 0}, "on_each_pair's_order": {"agree": 1, "disagree": 0}, "mean_difference": -0.2, "mean_absolute_difference_as_percent_of_the_mean_size": 9.5, "mean_absolute_difference_in_changes_between_members_as_percent_of_their_mean_size": 40.0}, "rev-vdW-DF2 against r²SCAN+rVV10": {"on_each_member's_sign": {"agree": 2, "disagree": 0}, "on_each_pair's_order": {"agree": 1, "disagree": 0}, "mean_difference": -0.495, "mean_absolute_difference_as_percent_of_the_mean_size": 23.6, "mean_absolute_difference_in_changes_between_members_as_percent_of_their_mean_size": 50.0}, "ωB97M-V against r²SCAN+rVV10": {"on_each_member's_sign": {"agree": 2, "disagree": 0}, "on_each_pair's_order": {"agree": 1, "disagree": 0}, "mean_difference": -0.015, "mean_absolute_difference_as_percent_of_the_mean_size": 0.7, "mean_absolute_difference_in_changes_between_members_as_percent_of_their_mean_size": 10.0}, "RPBE against r²SCAN+rVV10": {"on_each_member's_sign": {"agree": 2, "disagree": 0}, "on_each_pair's_order": {"agree": 1, "disagree": 0}, "mean_difference": -1.48, "mean_absolute_difference_as_percent_of_the_mean_size": 70.5, "mean_absolute_difference_in_changes_between_members_as_percent_of_their_mean_size": 340.0}}}, {"quantity": "the adsorption energy, in eV", "methods_and_checks": ["A model of a step in thermal atomic layer etching. Materials and reagents are varied systematically, so this pair needn't be a known or workable etch. A star marks what is bound to the surface. Each gas is the one written molecule, though some would condense or form dimers, as those of Al and Ga do strongly. Plane-wave PAW DFT on slabs in the DFT code, with no zero-point terms. A learned potential proposed the structures, r²SCAN+rVV10 converged them, and any other method is a single point on those. This sort missed our check against the temperatures at which chlorosilanes begin to exchange Cl for F on fluoride powders, which tests only an order. Over 14 cases, the path's highest point over the free reagent in r²SCAN+rVV10 put 16 of 22 like pairs (73%) in the measured order, where the mark was 75% and chance gives 50%. No other reagent or sort of surface was tested. Si(CH₃)₄, which doesn't react, lay above SiCl₄ on 5 of the 5 fluorides that have both values, where the mark was 5 of 6. No single step's measured barrier was found. RPBE has no dispersion term, so can put a state that dispersion binds, as it does a large adsorbed molecule, far too high. The methods' agreement is therefore also counted without it. A search with twice the effort and another seed led DFT to a highest saddle or a product over 0.1 eV lower in 8 of 28 repeated cases (by up to 1.19 eV), and to another sort of outcome in 3. On bare oxides alone, it found a lower one in 4 of 7. "], "members": [{"member": "HfF₄(100)", "note": "F* + AlCl₂(CH₃) → Cl* + AlFCl(CH₃). The gas is bound as an adduct, by its Al to the surface's F. A ligand has all but passed to the surface. Its own record lists a doubt.", "r²SCAN+rVV10": -1.9, "HSE06-D3(BJ)": -1.72, "rev-vdW-DF2": -1.41, "RPBE": -0.03, "ωB97M-V": -1.88}, {"member": "amorphous HfF₄", "note": "F* + AlCl₂(CH₃) → Cl* + AlFCl(CH₃). The gas is bound as an adduct, by its Al to the surface's F. A ligand has all but passed to the surface. Its own record lists a doubt.", "r²SCAN+rVV10": -1.87, "HSE06-D3(BJ)": -1.85, "rev-vdW-DF2": -1.56, "RPBE": -0.68, "ωB97M-V": -1.86}], "agreement": {"margin": 0.03, "all methods but RPBE": {"on_each_member's_sign": {"agree": 2, "disagree": 0}, "on_each_pair's_order": {"agree": 0, "disagree": 0, "too_close_to_tell": 1}}, "all methods": {"on_each_member's_sign": {"agree": 1, "disagree": 0, "too_close_to_tell": 1}, "on_each_pair's_order": {"agree": 0, "disagree": 0, "too_close_to_tell": 1}}, "HSE06-D3(BJ) against r²SCAN+rVV10": {"on_each_member's_sign": {"agree": 2, "disagree": 0}, "on_each_pair's_order": {"agree": 0, "disagree": 0, "too_close_to_tell": 1}, "mean_difference": 0.1, "mean_absolute_difference_as_percent_of_the_mean_size": 5.3, "mean_absolute_difference_in_changes_between_members_as_percent_of_their_mean_size": null}, "rev-vdW-DF2 against r²SCAN+rVV10": {"on_each_member's_sign": {"agree": 2, "disagree": 0}, "on_each_pair's_order": {"agree": 0, "disagree": 0, "too_close_to_tell": 1}, "mean_difference": 0.4, "mean_absolute_difference_as_percent_of_the_mean_size": 21.2, "mean_absolute_difference_in_changes_between_members_as_percent_of_their_mean_size": null}, "ωB97M-V against r²SCAN+rVV10": {"on_each_member's_sign": {"agree": 2, "disagree": 0}, "on_each_pair's_order": {"agree": 0, "disagree": 0, "too_close_to_tell": 1}, "mean_difference": 0.015, "mean_absolute_difference_as_percent_of_the_mean_size": 0.8, "mean_absolute_difference_in_changes_between_members_as_percent_of_their_mean_size": null}, "RPBE against r²SCAN+rVV10": {"on_each_member's_sign": {"agree": 1, "disagree": 0, "too_close_to_tell": 1}, "on_each_pair's_order": {"agree": 0, "disagree": 0, "too_close_to_tell": 1}, "mean_difference": 1.53, "mean_absolute_difference_as_percent_of_the_mean_size": 81.2, "mean_absolute_difference_in_changes_between_members_as_percent_of_their_mean_size": null}}}, {"quantity": "the reaction energy, in eV", "methods_and_checks": ["A model of a step in thermal atomic layer etching. Materials and reagents are varied systematically, so this pair needn't be a known or workable etch. A star marks what is bound to the surface. Each gas is the one written molecule, though some would condense or form dimers, as those of Al and Ga do strongly. Plane-wave PAW DFT on slabs in the DFT code, with no zero-point terms. A learned potential proposed the structures, r²SCAN+rVV10 converged them, and any other method is a single point on those. This sort missed our check against the temperatures at which chlorosilanes begin to exchange Cl for F on fluoride powders, which tests only an order. Over 14 cases, the path's highest point over the free reagent in r²SCAN+rVV10 put 16 of 22 like pairs (73%) in the measured order, where the mark was 75% and chance gives 50%. No other reagent or sort of surface was tested. Si(CH₃)₄, which doesn't react, lay above SiCl₄ on 5 of the 5 fluorides that have both values, where the mark was 5 of 6. No single step's measured barrier was found. RPBE has no dispersion term, so can put a state that dispersion binds, as it does a large adsorbed molecule, far too high. The methods' agreement is therefore also counted without it. A search with twice the effort and another seed led DFT to a highest saddle or a product over 0.1 eV lower in 8 of 28 repeated cases (by up to 1.19 eV), and to another sort of outcome in 3. On bare oxides alone, it found a lower one in 4 of 7. "], "members": [{"member": "HfF₄(100)", "note": "F* + AlCl₂(CH₃) → Cl* + AlFCl(CH₃). Its own record lists a doubt.", "r²SCAN+rVV10": 0.0, "HSE06-D3(BJ)": -0.02, "rev-vdW-DF2": -0.01, "RPBE": 0.13, "ωB97M-V": -0.01}, {"member": "amorphous HfF₄", "note": "F* + AlCl₂(CH₃) → Cl* + AlFCl(CH₃). Its own record lists a doubt.", "r²SCAN+rVV10": -0.06, "HSE06-D3(BJ)": -0.07, "rev-vdW-DF2": -0.05, "RPBE": 0.1, "ωB97M-V": -0.06}], "agreement": {"margin": 0.03, "all methods but RPBE": {"on_each_member's_sign": {"agree": 1, "disagree": 0, "too_close_to_tell": 1}, "on_each_pair's_order": {"agree": 1, "disagree": 0}}, "all methods": {"on_each_member's_sign": {"agree": 0, "disagree": 1, "too_close_to_tell": 1}, "on_each_pair's_order": {"agree": 0, "disagree": 0, "too_close_to_tell": 1}}, "HSE06-D3(BJ) against r²SCAN+rVV10": {"on_each_member's_sign": {"agree": 1, "disagree": 0, "too_close_to_tell": 1}, "on_each_pair's_order": {"agree": 1, "disagree": 0}, "mean_difference": -0.015, "mean_absolute_difference_as_percent_of_the_mean_size": null, "mean_absolute_difference_in_changes_between_members_as_percent_of_their_mean_size": 16.7}, "rev-vdW-DF2 against r²SCAN+rVV10": {"on_each_member's_sign": {"agree": 1, "disagree": 0, "too_close_to_tell": 1}, "on_each_pair's_order": {"agree": 1, "disagree": 0}, "mean_difference": 0.0, "mean_absolute_difference_as_percent_of_the_mean_size": null, "mean_absolute_difference_in_changes_between_members_as_percent_of_their_mean_size": 33.3}, "ωB97M-V against r²SCAN+rVV10": {"on_each_member's_sign": {"agree": 1, "disagree": 0, "too_close_to_tell": 1}, "on_each_pair's_order": {"agree": 1, "disagree": 0}, "mean_difference": -0.005, "mean_absolute_difference_as_percent_of_the_mean_size": null, "mean_absolute_difference_in_changes_between_members_as_percent_of_their_mean_size": 16.7}, "RPBE against r²SCAN+rVV10": {"on_each_member's_sign": {"agree": 0, "disagree": 1, "too_close_to_tell": 1}, "on_each_pair's_order": {"agree": 0, "disagree": 0, "too_close_to_tell": 1}, "mean_difference": 0.145, "mean_absolute_difference_as_percent_of_the_mean_size": null, "mean_absolute_difference_in_changes_between_members_as_percent_of_their_mean_size": 50.0}}}]}